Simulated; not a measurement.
{"formula": "Y6Ir5Au", "space_group": "Immm", "property": "relaxed structure and formation energy", "method": {"name": "r²SCAN", "program": "our DFT code", "known_error": "On alloys and other crystals with few anions or none in our tests, it missed measured formation enthalpies by 0.05 eV per atom and volumes by 1.5% on average. Its competing phases and elements may have used any of our builds. Put on one zero, their energies agreed within 0.13 meV per atom in nine of ten, but about one magnetic run in fifty ended in another state."}, "notes": ["A learned potential took the relaxation's first steps, and DFT finished it. No distortion of lower symmetry was looked for, except any that an order of spins or orbitals brings, so the crystal may be unstable against one.", "The values with spin–orbit coupling rest on a further run, with no atom moved. All the others leave it out. In our tests on six compounds, our DFT code and VASP differed by 0.01 eV per atom on average in the coupling's effect on the formation energy.", "The hull is built from a list of measured and predicted phases of these elements, in the same method. Most of those were relaxed by a learned potential and then loosely by DFT, which in a few left the potential's cell as it was.", "In our tests the cohesive energies of 22 transition metals missed by 0.4 eV per atom on average, and a compound carries its elements' errors in proportion.", "The states at the Fermi level are averaged over about 0.1 eV.", "A label such as Y1 counts that element's sites, in the structure's order.", "The formation energy is relative to hcp Y (ferromagnetic in r²SCAN, unlike the real metal; the moments lower that metal by about 40 meV per Y atom), fcc Ir and fcc Au.", "Our list of phases has no other structure of this formula, so none was compared."], "values": {"formation_energy_eV_per_atom": -0.872, "energy_above_hull_meV_per_atom": 11, "cohesive_energy_eV_per_atom": 6.19, "band_gap_eV": 0.0, "states_at_fermi_level_per_eV_per_atom": 0.41, "unenhanced_sommerfeld_coefficient_mJ_per_K2_per_mol_of_atoms": 0.96, "density_g_per_cm3": 11.48, "volume_Å3_per_atom": 20.4, "magnetic_order": "none", "formation_energy_with_spin_orbit_eV_per_atom": -0.851, "band_gap_with_spin_orbit_eV": 0.0, "states_at_fermi_level_with_spin_orbit_per_eV_per_atom": 0.43, "dimensions_of_bonding": 3, "is_polar": false, "nearest_neighbours_Å": {"Y–Ir": 2.94, "Y–Au": 3.0}, "neighbours": {"Y1": "6 Ir (2 at 2.95, 2 at 2.96 and 2 at 3.00 Å), 2 Au at 3.00 Å and 6 Y (1 at 3.30, 1 at 3.45 and 4 at 3.51 Å)", "Y2": "7 Ir at 2.94 to 3.01 Å, 1 Au at 3.03 Å and 6 Y at 3.34 to 3.51 Å", "Ir1": "8 Y (4 at 2.96 and 4 at 3.01 Å), 2 Au at 3.38 Å and 4 Ir at 3.47 Å", "Ir2": "8 Y (2 at 2.95 and 6 at 2.97 Å) and 6 Ir (2 at 3.38, 2 at 3.47 and 2 at 3.49 Å)", "Ir3": "8 Y (2 at 2.94, 4 at 2.99 and 2 at 3.00 Å), 4 Ir (2 at 3.38 and 2 at 3.49 Å) and 2 Au at 3.47 Å", "Au": "8 Y (4 at 3.00 and 4 at 3.03 Å) and 6 Ir (2 at 3.38 and 4 at 3.47 Å)"}, "lowest_mixture_of_other_formulas": [{"formula": "Y5Ir4Au", "space_group": "P4/mmm", "share_of_atoms": 0.833, "formation_energy_eV_per_atom": -0.887, "structure_is_from": "Alexandria"}, {"formula": "Y4Ir3", "space_group": "R-3m", "share_of_atoms": 0.117, "formation_energy_eV_per_atom": -0.859, "structure_is_from": "Alexandria"}, {"formula": "YIr2", "space_group": "Fd-3m", "share_of_atoms": 0.05, "formation_energy_eV_per_atom": -0.872, "structure_is_from": "the Materials Project"}], "energy_above_that_mixture_meV_per_atom": 11}, "structure": {"cell": {"a": 4.915, "b": 6.753, "c": 14.75}, "sites": [["Y", "4g", 0, 0.2442, 0], ["Y", "8l", 0, 0.2525, 0.3305], ["Ir", "2b", 0, 0.5, 0.5], ["Ir", "4i", 0, 0, 0.166], ["Ir", "4j", 0.5, 0, 0.3336], ["Au", "2c", 0.5, 0.5, 0]], "relaxed_in": "r²SCAN", "before_relaxation": {"source": "a guess, made by putting other elements into another crystal's structure, and relaxing or resizing it with learned potentials", "space_group": "Immm", "cell": {"a": 4.893, "b": 6.81, "c": 14.693}, "sites": [["Y", "4g", 0, 0.2443, 0], ["Y", "8l", 0, 0.2526, 0.3305], ["Ir", "2b", 0, 0.5, 0.5], ["Ir", "4i", 0, 0, 0.1651], ["Ir", "4j", 0.5, 0, 0.3331], ["Au", "2c", 0.5, 0.5, 0]]}}, "notes_on_the_results": {"notes": ["The relaxed crystal is itself among the listed phases, one built by analogy with a form of Y₆Ir₅Cu.", "No lower state came from starting with parallel spins. The first, coarse run had moments, which died in the relaxation."]}, "run_times": {"relaxation_and_ground_state": ["The learned potential PET-MAD, first guess at the structure, which DFT may not use (12 atoms): 13 s on 4 vCPUs (Intel Xeon).", "Our DFT code, r²SCAN single point, 4 runs (12 atoms): from 24 s (48 k-points, spin-polarised) to 52 s (144 k-points, spin-polarised, light settings) on 4 vCPUs (Intel Xeon), summing to 2.1 min.", "Our DFT code, r²SCAN single point (12 atoms, 432 k-points): 23 s on 16 vCPUs (Intel Xeon).", "Our DFT code, r²SCAN relaxation, 3 runs (12 atoms): from 13 s (432 k-points, 4 steps) to 30 s (160 k-points, spin-polarised, 6 steps) on 16 vCPUs, summing to 57 s.", "Our DFT code, r²SCAN single point with band energies (12 atoms, 200 k-points, bands at 171 k-points): 16 s on 16 vCPUs (Intel Xeon).", "Our DFT code, r²SCAN single point with density of states (12 atoms, 72 k-points, 576-point k-mesh for the density of states): 11 s on 16 vCPUs (AMD EPYC).", "Our DFT code, r²SCAN+SOC single point with density of states (12 atoms, 72 k-points, 576-point k-mesh for the density of states): 62 s on 16 vCPUs (Intel Xeon).", "Together these used 55 vCPU-minutes."]}}